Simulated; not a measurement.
{"formula": "MnCo2Pt8", "space_group": "C2/m", "property": "relaxed structure and formation energy", "method": {"name": "r²SCAN", "program": "our DFT code", "known_error": "On magnetic metals in our tests, it missed measured formation enthalpies by 0.08 eV per atom and volumes by 2% on average. Its competing phases and elements may have used any of our builds. Put on one zero, their energies agreed within 0.13 meV per atom in nine of ten, but about one magnetic run in fifty ended in another state."}, "notes": ["A learned potential took the relaxation's first steps, and DFT finished it. No distortion of lower symmetry was looked for, except any that an order of spins or orbitals brings, so the crystal may be unstable against one.", "The values with spin–orbit coupling rest on a further run, with no atom moved and the spins started along c. All the others leave it out. In our tests on six compounds, our DFT code and VASP differed by 0.01 eV per atom on average in the coupling's effect on the formation energy.", "The hull is built from a list of measured and predicted phases of these elements, in the same method. Most of those were relaxed by a learned potential and then loosely by DFT, which in a few left the potential's cell as it was.", "In our tests the cohesive energies of 22 transition metals missed by 0.4 eV per atom on average, and a compound carries its elements' errors in proportion.", "The states at the Fermi level are averaged over about 0.1 eV.", "A label such as Pt1 counts that element's sites, in the structure's order.", "The formation energy is relative to antiferromagnetic δ-Mn (lower in r²SCAN than its usual form), ferromagnetic fcc Co (lower in r²SCAN than its usual form) and fcc Pt.", "Our list of phases has no other structure of this formula, so none was compared.", "r²SCAN puts the magnetic metals Cr, Fe and Co too low in energy beside many of their compounds, so one that has been made can seem unstable, most of all where that element is among its competing phases. In our tests, the formation energies of CoSb, Co₂P, Zr₂Co, HfCo₂, FeGe, FeSi and Cr₃Si lay about 0.1 to 0.2 eV per atom above measured ones, but those of Pt's alloys with Cr or Fe (CrPt₃, FePt, FePt₃ and Fe₃Pt) lay about as far below.", "r²SCAN can give a metal moments that are too large, or that the real one lacks, and can choose the wrong order."], "values": {"formation_energy_eV_per_atom": -0.234, "energy_above_hull_meV_per_atom": 41, "cohesive_energy_eV_per_atom": 5.52, "band_gap_eV": 0.0, "states_at_fermi_level_per_eV_per_atom": 0.7, "unenhanced_sommerfeld_coefficient_mJ_per_K2_per_mol_of_atoms": 1.66, "density_g_per_cm3": 17.91, "volume_Å3_per_atom": 14.61, "magnetic_order": "ferromagnetic", "kind_of_order_is_decided_in_this_method": true, "net_moment_μB_per_formula_unit": 10.66, "formation_energy_with_spin_orbit_eV_per_atom": -0.216, "band_gap_with_spin_orbit_eV": 0.0, "states_at_fermi_level_with_spin_orbit_per_eV_per_atom": 0.77, "dimensions_of_bonding": 3, "is_polar": false, "nearest_neighbours_Å": {"Co–Pt": 2.65, "Mn–Pt": 2.72}, "neighbours": {"Mn": "12 Pt at 2.72 to 2.79 Å [cuboctahedron]", "Co": "10 Pt at 2.65 to 2.79 Å and 2 Co at 2.74 Å [cuboctahedron]", "Pt1": "3 Co (1 at 2.65 and 2 at 2.69 Å), 8 Pt at 2.68 to 2.94 Å and 1 Mn at 2.76 Å [cuboctahedron]", "Pt2": "3 Co (1 at 2.69 and 2 at 2.79 Å), 1 Mn at 2.72 Å and 8 Pt at 2.73 to 2.77 Å [cuboctahedron]", "Pt3": "3 Co (1 at 2.66 and 2 at 2.70 Å), 7 Pt at 2.68 to 2.81 Å and 2 Mn at 2.79 Å [cuboctahedron]", "Pt4": "1 Co at 2.71 Å, 9 Pt at 2.73 to 2.82 Å and 2 Mn at 2.77 Å [cuboctahedron]"}, "shortest_distances_of_other_pairs_Å": {"Mn–Co": 3.88, "Mn–Mn": 3.89}, "lowest_mixture_of_other_formulas": [{"formula": "Mn2CoPt9", "space_group": "P4/mmm", "share_of_atoms": 0.545, "formation_energy_eV_per_atom": -0.385, "structure_is_from": "Alexandria"}, {"formula": "CoPt2", "space_group": "I4/mmm", "share_of_atoms": 0.318, "formation_energy_eV_per_atom": -0.152, "structure_is_from": "Alexandria"}, {"formula": "Co2Pt7", "space_group": "Fmmm", "share_of_atoms": 0.136, "formation_energy_eV_per_atom": -0.123, "structure_is_by_analogy": true}], "energy_above_that_mixture_meV_per_atom": 41}, "structure": {"cell": {"a": 13.999, "b": 3.889, "c": 6.125, "beta": 105.4}, "sites": [["Mn", "2a", 0, 0, 0], ["Co", "4i", 0.2728, 0, 0.3641], ["Pt", "4i", 0.0979, 0, 0.4544], ["Pt", "4i", 0.1816, 0, 0.9179], ["Pt", "4i", 0.3596, 0, 0.8071], ["Pt", "4i", 0.4521, 0, 0.2742]], "relaxed_in": "r²SCAN", "before_relaxation": {"source": "a calculated one from the Alexandria database", "space_group": "C2/m", "cell": {"a": 14.042, "b": 3.892, "c": 6.178, "beta": 105.58}, "sites": [["Mn", "2a", 0, 0, 0], ["Co", "4i", 0.2738, 0, 0.3698], ["Pt", "4i", 0.0979, 0, 0.4543], ["Pt", "4i", 0.1823, 0, 0.917], ["Pt", "4i", 0.3601, 0, 0.8072], ["Pt", "4i", 0.4525, 0, 0.2713]]}}, "run_times": {"relaxation_and_ground_state": ["The learned potential PET-OMat, first guess at the structure, which DFT may not use (11 atoms): 11 s on 4 vCPUs (AMD EPYC).", "Our DFT code, r²SCAN single point (11 atoms, 72 k-points, spin-polarised): 21 s on 4 vCPUs (AMD EPYC).", "Our DFT code, r²SCAN single point, 21 runs (spin-polarised): from 13 s (11 atoms, 336 k-points, light settings) to 1.7 min (22 atoms, 168 k-points, light settings) on 16 vCPUs, summing to 13 min.", "Our DFT code, r²SCAN relaxation, 2 runs (spin-polarised, 5 steps): 26 s (11 atoms, 240 k-points) and 38 s (22 atoms, 120 k-points) on 16 vCPUs (AMD EPYC).", "Our DFT code, r²SCAN single point with band energies (11 atoms, 588 k-points, bands at 404 k-points, spin-polarised): 60 s on 16 vCPUs (AMD EPYC).", "Our DFT code, r²SCAN single point with density of states (11 atoms, 135 k-points, 1,080-point k-mesh for the density of states, spin-polarised): 21 s on 16 vCPUs (AMD EPYC).", "Our DFT code, r²SCAN+SOC single point with density of states (11 atoms, 135 k-points, 1,080-point k-mesh for the density of states): 70 s on 16 vCPUs (AMD EPYC).", "Together these used 4.4 vCPU-hours."]}}